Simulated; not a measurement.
{"formula": "Y2Se3", "space_group": "C2/m", "property": "Seebeck coefficient against doping and temperature", "of": {"carriers": "holes"}, "method": {"name": "Boltzmann equation at a constant relaxation time, on HSE06's bands with spin–orbit coupling, as our own script fitted them to its levels and r²SCAN's", "program": "The DFT code and BoltzTraP2 26.3.1", "known_error": "In our only tests with gaps over 1 eV in r²SCAN, on three oxides and TiCoSb, whose gaps reach 2.2 eV, it fell short of all 14 measured coefficients, typically by a third."}, "notes": ["BoltzTraP2 interpolated the bands from 381 k-points that symmetry leaves distinct, and misses further points near the edges by about 2 meV.", "Each mass is that of one parabolic band with as many holes and the same conductivity or Seebeck coefficient.", "The values without an axis are for grains of all orientations side by side. In so low a symmetry the axes are the conductivity's principal ones, which are found anew at each doping and temperature.", "While one sign of carrier conducts, the coefficient depends on how the relaxation time changes with energy, and not on its length. The second set of values has scattering in proportion to the density of states, which in doped crystals missed measurements by more, nearly always falling short, and sometimes had the wrong sign.", "The highest power factor is sought among the dopings of 10¹⁷ to 10²¹ per cm³ that give the coefficient the carriers' own sign, and leave the Fermi level within 0.5 eV of the gap.", "Doping only moves the Fermi level in the static crystal's bands, which is crude at 10²¹ per cm³. Phonon drag and polarons are left out, and whether the crystal can be so doped or so heated isn't calculated.", "The remaining notes are on the crystal's structure and ground state.", "The gap in r²SCAN+rVV10 is typically 20 to 30% too narrow, by our tests."], "caution": "Some of these results are doubtful; see the notes after them.", "values": {"net_doping_per_cm3": [1e+18, 1e+19, 1e+20, 1e+21], "seebeck_coefficient_microvolt_per_K": {"300 K": [458, 269, 115, 33], "600 K": [569, 372, 190, 66], "900 K": [631, 434, 243, 96]}, "seebeck_coefficient_with_scattering_by_density_of_states_microvolt_per_K": {"300 K": [370, 187, 67, 1], "600 K": [488, 293, 124, 12], "900 K": [551, 354, 169, 28]}, "seebeck_coefficient_by_axis_microvolt_per_K": {"best conducting": {"300 K": [435, 246, 104, 36], "600 K": [549, 354, 178, 71], "900 K": [618, 421, 242, 102]}, "second": {"300 K": [476, 285, 120, 36], "600 K": [580, 383, 194, 71], "900 K": [636, 437, 252, 100]}, "third": {"300 K": [478, 287, 122, 24], "600 K": [581, 384, 198, 52], "900 K": [641, 443, 236, 82]}}, "conductivity_over_relaxation_time_1e18_per_ohm_m_s": {"300 K": [0.044, 0.43, 4.0, 28], "600 K": [0.039, 0.39, 3.7, 27], "900 K": [0.035, 0.35, 3.4, 25]}, "conductivity_over_relaxation_time_by_axis_1e18_per_ohm_m_s": {"best conducting": {"300 K": [0.06, 0.57, 4.5, 30], "600 K": [0.045, 0.44, 4.0, 30], "900 K": [0.037, 0.37, 3.5, 28]}, "second": {"300 K": [0.037, 0.37, 3.9, 30], "600 K": [0.037, 0.37, 3.6, 29], "900 K": [0.034, 0.34, 3.3, 27]}, "third": {"300 K": [0.035, 0.36, 3.8, 25], "600 K": [0.036, 0.36, 3.6, 23], "900 K": [0.034, 0.34, 3.3, 22]}}, "undoped_seebeck_coefficient_microvolt_per_K": {"900 K": -361}, "undoped_seebeck_coefficient_with_scattering_by_density_of_states_microvolt_per_K": {"900 K": -317}, "undoped_seebeck_coefficient_by_axis_microvolt_per_K": {"best conducting": {"900 K": -434}, "second": {"900 K": -386}, "third": {"900 K": -246}}, "undoped_conductivity_over_relaxation_time_1e18_per_ohm_m_s": {"900 K": 7.1e-05}, "undoped_conductivity_over_relaxation_time_by_axis_1e18_per_ohm_m_s": {"best conducting": {"900 K": 7.8e-05}, "second": {"900 K": 7.1e-05}, "third": {"900 K": 6.5e-05}}, "undoped_carriers_of_each_sign_per_cm3": {"900 K": 730000000000000.0}, "fermi_level_below_the_valence_band_top_eV": {"300 K": [-0.07, 0.0, 0.09, 0.34], "600 K": [-0.2, -0.08, 0.06, 0.32], "900 K": [-0.36, -0.18, 0.01, 0.3]}, "conductivity_mass_in_electron_masses": {"300 K": [0.64, 0.65, 0.7, 1.0], "600 K": [0.72, 0.72, 0.76, 1.0], "900 K": [0.81, 0.81, 0.84, 1.1]}, "seebeck_mass_in_electron_masses": {"300 K": [0.76, 0.79, 0.92, 1.1], "600 K": [0.9, 0.9, 0.94, 1.1], "900 K": [0.97, 0.97, 1.0, 1.1]}, "highest_power_factor_over_relaxation_time_1e10_W_per_m_K2_s": {"300 K": 5.3, "600 K": 14, "900 K": 25}, "doping_at_that_power_factor_per_cm3": {"300 K": 9e+19, "600 K": 2e+20, "900 K": 4e+20}, "seebeck_coefficient_at_that_power_factor_microvolt_per_K": {"300 K": 121, "600 K": 138, "900 K": 141}, "gap_of_these_bands_eV": 1.85}, "structure": {"cell": {"a": 7.066, "b": 12.226, "c": 6.989, "beta": 109.53}, "sites": [["Y", "2a", 0, 0, 0], ["Y", "2d", 0, 0.5, 0.5], ["Y", "4g", 0, 0.3316, 0], ["Se", "4i", 0.2584, 0, 0.7535], ["Se", "8j", 0.2491, 0.3364, 0.7547]], "relaxed_in": "r²SCAN+rVV10", "starting_structure": "a calculated one from the Alexandria database"}, "ground_state": {"method": "r²SCAN+rVV10", "program": "dft", "energy_above_hull_meV_per_atom": 0, "magnetic_order": "none"}, "notes_on_the_results": {"notes": ["The bands are r²SCAN's, corrected by a fit to HSE06's own levels at 38 k-points. Near the edges the fit misses a point that is left out of it by about 2 meV, on average.", "The bands have a gap of 1.85 eV, against a gap of 1.46 eV in r²SCAN with spin–orbit coupling.", "Within 0.3 eV of their top, the valence bands have maxima at Γ (one valley) and at Γ (one valley, 0.05 eV lower).", "The undoped values hang on the gap, and the coefficient above all on the assumption that electrons and holes have the same relaxation time. At 900 K they hold only for a perfect crystal, since a real one's defects can outnumber so few carriers. At 900 K the coefficient can be tens of μV/K off, since the sums count no state over 18 kT from the Fermi level. At 300 and 600 K the gap is too wide for the sums to give them."]}, "run_times": {"this_property": ["r²SCAN single point, 2 runs (10 atoms): 11 s (36 k-points) and 23 s (135 k-points) on 4 vCPUs (AMD EPYC).", "r²SCAN single point with band energies, 2 runs (10 atoms, 36 k-points): 9 s (bands at 10 k-points) and 20 s (bands at 65 k-points) on 4 vCPUs (AMD EPYC).", "r²SCAN+SOC single point with band energies, 8 runs (10 atoms, 36 k-points): from 13 s (bands at 46 k-points) to 68 s (bands at 85 k-points) on 16 vCPUs, summing to 4.2 min.", "Gaussian-process model of a hybrid's correction to the bands, 3 runs: 1 to 2 s each on 4 vCPUs (AMD EPYC), summing to 4 s.", "HSE06+SOC single point with band energies, 3 runs (10 atoms, 18 k-points, light settings): from 68 s to 2.6 min (both of those: bands at 9 k-points) on 16 vCPUs, summing to 5.0 min.", "BoltzTraP2, band interpolation and Boltzmann transport (10 atoms, 7 bands, 381 irreducible k-points): 5 s on 4 vCPUs (AMD EPYC).", "BoltzTraP2, band interpolation and search for valleys (10 atoms, 7 bands, 381 irreducible k-points): 4 s on 4 vCPUs (AMD EPYC).", "Together these used 2.5 vCPU-hours."]}}